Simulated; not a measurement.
{"formula": "SrZr(PO4)2", "space_group": "P-1", "property": "large polarons", "method": {"name": "r²SCAN, by Fröhlich's model and Feynman's solution of it, from the band masses, the Born charges and the vibrations at Γ", "program": "dft", "known_error": "In our tests on six simple semiconductors and halides, the electrons' coupling lay within 20% of the value that follows from measurements in five (listed by Devreese, arXiv:cond-mat/0004497) and was half of it in CuCl (whose measured phonon we took from memory), and holes, edges of d or f bands and compounds of Pb, Bi or Po weren't tested."}, "notes": ["Masses are in electron masses, at the polar phonons' energy from each band edge, and α is the Fröhlich coupling. The model leaves out short-range forces, which can trap a carrier whatever its α.", "Here k is in the reciprocal vectors of the cell that is given.", "The remaining notes are on the crystal's structure and ground state.", "The gap in r²SCAN is typically 20 to 30% too narrow, by our tests."], "values": {"electron_frohlich_coupling": 9.94, "electron_polaron_binding_meV": null, "electron_polaron_mass_m_e": null, "hole_frohlich_coupling": 7.66, "hole_polaron_binding_meV": null, "hole_polaron_mass_m_e": null, "mean_longitudinal_polar_phonon_meV": 62}, "structure": {"cell": {"a": 5.143, "b": 7.753, "c": 7.911, "alpha": 92.6, "beta": 95.97, "gamma": 90.35}, "sites": [["Sr", "2i", 0.1988, 0.0241, 0.2705], ["Zr", "2i", 0.1614, 0.5268, 0.2224], ["P", "2i", 0.2847, 0.2492, 0.872], ["P", "2i", 0.2995, 0.7098, 0.6251], ["O", "2i", 0.0617, 0.6858, 0.7281], ["O", "2i", 0.0878, 0.2574, 0.7091], ["O", "2i", 0.192, 0.4175, 0.9663], ["O", "2i", 0.2387, 0.0872, 0.961], ["O", "2i", 0.2697, 0.5803, 0.4732], ["O", "2i", 0.3105, 0.8971, 0.5778], ["O", "2i", 0.4301, 0.7266, 0.1679], ["O", "2i", 0.4518, 0.3335, 0.2594]], "relaxed_in": "r²SCAN", "starting_structure": "a calculated one from the Materials Project"}, "ground_state": {"method": "r²SCAN", "program": "dft", "energy_above_hull_meV_per_atom": 5, "magnetic_order": "none"}, "notes_on_the_results": {"notes": ["ε∞ is 3.04 and ε₀ is 9.93, and 1/ε∞ − 1/ε₀, as a mean over directions, is 0.228. The longitudinal polar modes that screen most lie between 25 and 148 meV. One mean stands for them only roughly.", "Electrons, at the zone-boundary point k = (0, 0, 0.5): the conductivity mass is 7.3, and α uses ⟨√m⟩² = 7.7. Summed over the polar modes, α is 9.94, and with a mean phonon of 61 meV the length √(ħ/2mω) is 2.8 Å. The polaron is bound by 820 meV, and its mass is 1400. With the band's anisotropy, the coupling adds to the polaron's mass, to first order, as α = 14.07 would in a round band. By direction and band, the masses run from about 2.4 to 29 or more, so one mass stands for them only roughly. The polaron's binding and mass count as no value, since so strongly coupled a carrier may well trap itself and hop, which a large polaron's model doesn't describe. Many carriers would lie further from the edge than the band was followed, so the conductivity mass and the polaron's mass are rough.", "Holes, at the zone-boundary point k = (0, 0.5, 0): the conductivity mass is 5.2, and α uses ⟨√m⟩² = 4.5. Summed over the polar modes, α is 7.66, and with a mean phonon of 61 meV the length √(ħ/2mω) is 3.7 Å. The polaron is bound by 557 meV, and its mass is 170. With the band's anisotropy, the coupling adds to the polaron's mass, to first order, as α = 8.79 would in a round band. By direction and band, the masses run from about 2.5 to 14 or more, so one mass stands for them only roughly. The polaron's binding and mass count as no value, since so strongly coupled a carrier may well trap itself and hop, which a large polaron's model doesn't describe. Many carriers would lie further from the edge than the band was followed, so the conductivity mass and the polaron's mass are rough.", "Each band within 0.12 eV of an edge is calculated out to 0.4 Å⁻¹ from it, and interpolated smoothly between the calculated directions. The conductivity mass is from the carriers' mean squared speed in those bands, by Boltzmann's weights. Their kT is set to two fifths of the phonons' energy, so that a parabolic band's current would be carried at that energy.", "For the coupling and the range of masses, a band is taken as a parabola in each direction, which understates α and the polaron's mass where it flattens further out. Where it doesn't reach the phonons' energy, the parabola is fitted where it comes nearest to that, and is rough. In the coupling, a split-off band counts by its Boltzmann factor at 300 K, or is left out if it's over 0.04 eV away and flat in some direction. A polaron's mass is the conductivity mass times the factor that Feynman's whole solution gives for the ellipsoid that best fits its band."]}, "run_times": {"this_property": ["r²SCAN DFPT Γ-point phonons, permittivity and Born charges with their ground state (24 atoms, 36 k-points, further k-points of its own for the field's response): 63 s on 16 vCPUs (AMD EPYC).", "r²SCAN single point with band energies, 2 runs (24 atoms, 36 k-points, bands at 189 k-points): 24 to 25 s each on 16 vCPUs (AMD EPYC).", "Together these used 30 vCPU-minutes."]}}